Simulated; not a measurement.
{"formula": "Sr3Pd7Cu2", "space_group": "R-3m", "property": "orbital make-up of the electronic states", "method": {"name": "r²SCAN, with Löwdin's projections of the states", "program": "our DFT code", "known_error": "In our tests on 61 crystals, our DFT code and VASP agreed within 0.05 eV on a centre and 1 point on a share nine times in ten, but another choice of orbitals often changes a share by 10 to 60% of itself, and typically moves a centre by 0.1 eV, or by 0.3 for an early metal's d and 0.7 for a metal's p."}, "notes": ["Our DFT code projects the states on free atoms' orbitals, made orthogonal by Löwdin's method, and our own script averages over energy, so counts and shares are approximate.", "A shell's centre is the mean energy of the middle 80% of its filled states, over all its element's atoms, and its marks are the means around their 10% and 90% points. Its count includes its share of the bonds, so a formally empty shell has one too.", "Energies are from the Fermi level, and states are counted down to −12 eV. A shell may have gaps between its marks, so its centre is a mean and needn't be a level. Weight in a distant band can pull a mark far out, and the centre too.", "Densities of states are of both spins, and are converged to about 5%, except beside narrow peaks and in dips. Those at the Fermi level are averaged over about 0.1 eV, so beside a steep edge they take in its tail.", "The rest of the states lies in shells that aren't named, such as most elements' outer s, or in no orbital, as between the atoms. Most metals' empty p shells aren't projected on, so their neighbours' counts and shares take in part of that weight.", "The empty d shell of Sr is projected on for the shares, and not for the counts.", "The d shell of Sr is wide enough to take in part of the neighbours' states, so its weight at the Fermi level can be too high."], "structure": {"cell": {"a": 5.501, "c": 25.85}, "sites": [["Sr", "3a", 0, 0, 0], ["Sr", "6c", 0, 0, 0.1398], ["Pd", "3b", 0, 0, 0.5], ["Pd", "18h", 0.1665, 0.8335, 0.2545], ["Cu", "6c", 0, 0, 0.3331]], "relaxed_in": "r²SCAN", "starting_structure": "a calculated one from the Alexandria database"}, "values": {"filled_shells": {"Pd 4d": {"electrons_per_atom": 9.5, "centre_eV": -2.59, "lower_mark_eV": -4.1, "upper_mark_eV": -1.0}, "Cu 3d": {"electrons_per_atom": 9.8, "centre_eV": -2.31, "lower_mark_eV": -3.7, "upper_mark_eV": -1.2}}, "states_at_the_fermi_level_per_eV_per_atom": 0.35, "mean_states_per_eV_per_atom_in_ranges_from_the_fermi_level": {"−1.5 to 0 eV": 1.04, "−0.3 to 0 eV": 0.35, "0 to 0.3 eV": 0.28, "0 to 1.5 eV": 0.32}, "shares_at_the_fermi_level_percent": {"Pd 4d": 53, "Sr 4d": 12, "Cu 3d": 4, "the rest": 32}, "states_at_the_fermi_level_per_eV_per_atom_of_its_element": {"Sr 4d": 0.16, "Pd 4d": 0.31, "Cu 3d": 0.075}}, "ground_state": {"method": "r²SCAN", "program": "our DFT code", "energy_above_hull_meV_per_atom": 0, "magnetic_order": "none"}, "notes_on_the_results": {"notes": ["Within 1.5 eV of the Fermi level the density of states, per eV and atom and averaged over about 0.1 eV, is highest (2.69) at the lower end of that range. Within 1.5 eV of the Fermi level it is lowest (0.23) at +0.25 eV."]}, "run_times": {"this_property": ["Our DFT code, r²SCAN single point with density of states, 2 runs (12 atoms, 8×8×8 k-mesh, 14×14×14 k-mesh for the density of states): 38 to 51 s each on 16 vCPUs (AMD EPYC).", "Of these, the runs added for the analysis of the shells (methods run: r²SCAN) used 10 vCPU-minutes.", "Of these, the runs added for the analysis of the Fermi level (methods run: r²SCAN) used 14 vCPU-minutes.", "A calculation may also rest on runs that weren't added for it."]}}